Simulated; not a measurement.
{"formula": "Ba5O4(OH)2", "space_group": "P-3m1", "property": "relaxed structure and formation energy", "method": {"name": "r²SCAN+rVV10", "program": "dft", "known_error": "On layered crystals in our tests, it missed measured formation enthalpies by 0.08 eV per atom and volumes by 1.9% on average. Its competing phases and elements may have used any of our builds. Put on one zero, their energies agreed within 0.13 meV per atom in nine of ten, but about one magnetic run in fifty ended in another state."}, "notes": ["A learned potential took the relaxation's first steps, and DFT finished it. No distortion of lower symmetry was looked for, except any that an order of spins or orbitals brings, so the crystal may be unstable against one.", "The hull is built from a list of measured and predicted phases of these elements, in the same method. Most of those were relaxed by a learned potential and then loosely by DFT, which in a few left the potential's cell as it was.", "A label such as Ba1 counts that element's sites, in the structure's order.", "The formation energy is relative to bcc Ba, O₂ molecules and H₂ molecules.", "Our list of phases has no other structure of this formula, so none was compared.", "The gap in r²SCAN+rVV10 is typically 20 to 30% too narrow, by our tests."], "values": {"formation_energy_eV_per_atom": -2.46, "energy_above_hull_meV_per_atom": 46, "cohesive_energy_eV_per_atom": 4.99, "band_gap_eV": 2.65, "gap_is_direct": true, "least_direct_gap_eV": 2.65, "density_g_per_cm3": 5.31, "volume_Å3_per_atom": 18.87, "magnetic_order": "none", "dimensions_of_bonding": 2, "is_polar": false, "nearest_neighbours_Å": {"O–H": 0.96, "Ba–O": 2.65}, "neighbours": {"Ba1 and Ba2": "6 O at 2.77 Å [BaO₆ octahedron]", "Ba3": "6 O (3 at 2.65 and 3 at 2.78 Å) [BaO₆ octahedron, angles 86 to 96°]", "O1 and O3": "6 Ba at 2.77 to 2.78 Å", "O2": "1 H at 0.96 Å and 3 Ba at 2.65 Å", "H": "1 O at 0.96 Å, facing 3 O at 2.94 Å (O–H···O 129°, beyond van der Waals contact)"}, "shortest_distances_of_other_pairs_Å": {"Ba–Ba": 3.89}, "lowest_mixture_of_other_formulas": [{"formula": "BaO", "space_group": "Fm-3m", "share_of_atoms": 0.615, "formation_energy_eV_per_atom": -2.831, "structure_is_from": "the Materials Project"}, {"formula": "Ba(OH)2", "space_group": "P2_1/c", "share_of_atoms": 0.385, "formation_energy_eV_per_atom": -1.986, "structure_is_from": "the Materials Project"}], "energy_above_that_mixture_meV_per_atom": 46}, "structure": {"cell": {"a": 3.951, "c": 18.144}, "sites": [["Ba", "1a", 0, 0, 0], ["Ba", "2d", "1/3", "2/3", 0.1736], ["Ba", "2d", "1/3", "2/3", 0.6521], ["O", "2c", 0, 0, 0.2604], ["O", "2d", "1/3", "2/3", 0.4223], ["O", "2d", "1/3", "2/3", 0.9132], ["H", "2d", "1/3", "2/3", 0.4754]], "relaxed_in": "r²SCAN+rVV10", "before_relaxation": {"source": "a calculated one, made by putting other elements into a structure from the Materials Project or the Crystallography Open Database and relaxing it with the learned potential PET-OMat", "space_group": "P-3m1", "cell": {"a": 4.023, "c": 18.74}, "sites": [["Ba", "1a", 0, 0, 0], ["Ba", "2d", "1/3", "2/3", 0.171], ["Ba", "2d", "1/3", "2/3", 0.6578], ["O", "2c", 0, 0, 0.2571], ["O", "2d", "1/3", "2/3", 0.415], ["O", "2d", "1/3", "2/3", 0.9143], ["H", "2d", "1/3", "2/3", 0.4668]]}}, "notes_on_the_results": {"notes": ["Through their 6 O, Ba1 and Ba2 each share edges with 12 Ba, and corners with 6 Ba (Ba–O–Ba 180°). Through its 6 O, Ba3 shares edges with 9 Ba, and corners with 3 Ba (Ba–O–Ba 180°).", "The strongest bonds, judged by their lengths, form layers, and the shortest contact between those is H–H at 2.45 Å. Between atoms other than H it is O–O at 3.63 Å.", "No moments survive from a start with parallel spins.", "The band gap is direct, at M."]}, "run_times": {"relaxation_and_ground_state": ["The learned potential PET-MAD, first guess at the structure, which DFT may not use (13 atoms): 10 s on 4 vCPUs (AMD EPYC).", "r²SCAN+rVV10 single point (13 atoms, 36 k-points, spin-polarised): 6 s on 4 vCPUs (Intel Xeon).", "r²SCAN+rVV10 relaxation (13 atoms, 36 k-points, 7 steps): 17 s on 4 vCPUs (Intel Xeon).", "r²SCAN+rVV10 relaxation (13 atoms, 200 k-points, 2 steps): 7 s on 16 vCPUs (Intel Xeon).", "r²SCAN+rVV10 single point with band energies (13 atoms, 36 k-points, bands at 55 k-points): 5 s on 16 vCPUs (Intel Xeon).", "r²SCAN+rVV10 single point with band energies (13 atoms, 36 k-points, bands at 6 k-points): 8 s on 4 vCPUs (AMD EPYC).", "Together these used 5.9 vCPU-minutes."]}}